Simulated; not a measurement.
{"formula": "Ge3Ir2S3", "space_group": "R-3", "property": "point defect", "of": {"defect": "Br on S's site", "site": ["S", "18f", 0.0251, 0.1881, 0.8348]}, "method": {"name": "DD-RSH-CAM supercell at one k-point, with the atoms held where r²SCAN left them after a search in PBEsol, and corrected for its size", "program": "VASP 6.6.1, with our DFT code for the band gap and the permittivities, our DFT code for the step to the valence-band top, and pydefect 0.10.1 for the correction", "known_error": "Seventeen donors' levels were 0.19 eV from measured ones on average, but the six deeper than 0.1 eV were 0.4 off and the worst 1.7. Any check of this hybrid's levels against measurement, here or in the notes, used r²SCAN's step from the supercell's highest filled level to the valence-band top. None was repeated with the hybrid's own step, which is used here. That step is calculated in our DFT code, and is taken to be the same in VASP."}, "notes": ["Only the nearest neighbours are listed, so longer bonds may be left out.", "The remaining notes are on the crystal's structure and ground state.", "The gap in r²SCAN is typically 20 to 30% too narrow, by our tests."], "caution": "Some of these results are doubtful; see the notes after them.", "structure": {"cell": {"a": 11.768, "c": 14.482}, "sites": [["Ge", "18f", 0.0168, 0.1781, 0.3399], ["Ge", "18f", 0.0588, 0.6, 0.6027], ["Ir", "6c", 0, 0, 0.2482], ["Ir", "18f", 0.0004, 0.4987, 0.7528], ["S", "18f", 0.0251, 0.1881, 0.8348], ["S", "18f", 0.0508, 0.596, 0.0958]], "relaxed_in": "r²SCAN", "starting_structure": "a calculated one from the Open Quantum Materials Database"}, "values": {"host_band_gap_eV": 1.43, "stable_charges": [1, 0, -1], "transition_levels": [{"charges": "+1/0", "above_valence_band_eV": null, "below_conduction_band_eV": null}, {"charges": "0/-1", "above_valence_band_eV": null, "below_conduction_band_eV": null}]}, "ground_state": {"method": "r²SCAN", "program": "our DFT code", "energy_above_hull_meV_per_atom": 0, "magnetic_order": "none"}, "notes_on_the_results": {"notes": ["Charges from +1 to −1 were calculated, in a supercell of 64 atoms whose images lie 11.8 Å apart. There, at one mean-value k-point, away from Γ, VASP relaxed 13 defect structures with PBEsol, and then, with r²SCAN, the best at each charge that the defect held. A relaxation stops, often at its first step in the second functional, once it is predicted to gain under 4 meV more in the first or 8 meV in the second, and that gain is counted. One that runs out of steps may have up to 50 meV left. The size correction (after Kumagai and Oba) uses a static permittivity of 16.6 to 17.0 by axis. Of two sites it is on the one that is lowest at a charge of +1, by 0.02 eV in PBEsol. Its other charges were started only there, and on another site its levels may differ.", "VASP then ran DD-RSH-CAM on three of the defect's structures and on the perfect cell, with the atoms held. Those are the states that were stable in r²SCAN or might become so, and the hybrid hasn't tested any other charge. The valence-band top is the perfect cell's highest level, moved by DD-RSH-CAM's own step from its k-point to the true top, and the gap of 1.4 eV is DD-RSH-CAM's by our DFT code. These values leave out spin–orbit coupling, which hardly changes the ground state's gap. The step from the perfect cell's highest filled level to the valence-band top is 0.74 eV, by two DD-RSH-CAM runs in our DFT code on r²SCAN's structures: the perfect supercell at its one k-point, and the crystal's own cell on a k-mesh. Having only one k-point shifts that level, usually downwards through the exact exchange, and counting the step from it cancels that error. DD-RSH-CAM's share of exact exchange falls from 100% at short range to 8% at long range, which is the inverse of the crystal's electronic permittivity, and is half way between at 0.4 Å. Where a band edge is made of d levels whose shell isn't full, DD-RSH-CAM's gap can be far too wide: by 1 to 3 eV in the monoxides from MnO to NiO (Liu et al., 2020, J. Phys.: Condens. Matter 32, 015502). In our tests it is 0.7 eV too wide in TiO₂, whose shell is empty, and in LiCoO₂, whose cobalt has no moment, it is 6.5 eV where HSE06 gives 4.2.", "A carrier is widely spread in the hybrid. In so small a cell its exchange with itself and the size correction then make its level too deep, so that isn't settled.", "As the Fermi level rises through the gap, the defect's charge goes from +1 to 0, then −1. (+1/0) isn't settled, and came out 1.02 eV above the valence-band top and 0.41 eV below the conduction-band bottom. (0/−1) isn't settled, and came out 1.07 eV above the valence-band top and 0.36 eV below the conduction-band bottom.", "At a charge of +1, it has 2 Ir at 2.51 to 2.53 Å and 2 Ge at 2.54 to 2.83 Å, where S had 2 Ge at 2.37 to 2.57 Å and 2 Ir at 2.40 to 2.43 Å. At a charge of 0, with one unpaired electron, it has 2 Ir at 2.50 to 2.53 Å and 1 Ge at 2.54 Å, where S had 2 Ge at 2.37 to 2.57 Å and 2 Ir at 2.40 to 2.43 Å (of which 1 Ge is now 3.09 Å away). At a charge of −1, it has 1 Ge at 2.51 Å and 2 Ir at 2.51 to 2.54 Å, where S had 2 Ge at 2.37 to 2.57 Å and 2 Ir at 2.40 to 2.43 Å (of which 1 Ge is now 3.53 Å away), and one Ge atom has moved 1.0 Å away from the defect's site.", "At a charge of 0 a carrier has a wide orbital, which in so small a cell gains up to 0.15 eV too much by exchange with itself, so it may be bound that much less."]}, "run_times": {"this_property": ["Our DFT code, r²SCAN DFPT permittivity and Born charges with their ground state (32 atoms, 54 k-points, further k-points of its own for the field's response): 8 s on one H100 GPU.", "Our DFT code, RPA@r²SCAN dielectric matrix at one q-point with its ground state (32 atoms, 1 k-point, 2,415 empty bands, 100 eV screening cutoff): 81 s on 16 vCPUs (Intel Xeon).", "Our DFT code, DD-RSH-CAM single point (32 atoms, 32 k-points): 4.4 min on 32 vCPUs (Intel Xeon).", "Our DFT code, DD-RSH-CAM's screened stand-in single point with band energies (32 atoms, 32 k-points, bands at 1 k-point): 4.8 min on 32 vCPUs (Intel Xeon).", "Our DFT code, HSE06 single point with band energies (32 atoms, 32 k-points, bands at 1 k-point): 3.4 min on 32 vCPUs (AMD EPYC).", "Our DFT code, r²SCAN single point with band energies (32 atoms, 32 k-points, bands at 4 k-points): 11 s on 16 vCPUs (AMD EPYC).", "Our DFT code, r²SCAN DFPT Γ-point phonons, permittivity and Born charges with their ground state (32 atoms, 54 k-points, further k-points of its own for the field's response): 12 s on one H100 GPU.", "pydefect, finite-size charge corrections, 14 runs: 1 to 3 s each on 4 vCPUs (AMD EPYC), summing to 35 s.", "Our DFT code, DD-RSH-CAM single point of the perfect supercell for the step to the valence-band top (64 atoms, 1 k-point): 50 s on 16 vCPUs (Intel Xeon).", "Our DFT code, DD-RSH-CAM single point with band edges for the step to the valence-band top (32 atoms, 27 k-points): 75 s on 16 vCPUs (Intel Xeon).", "Its runs, timed or not, include those on the perfect crystal, and the semilocal search for the defect's structures."]}}